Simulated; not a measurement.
{"formula": "Pb4Sn3WO13", "space_group": "R3m", "property": "refractive index and optical absorption", "method": {"name": "r²SCAN by independent particles, moved to HSE06's gap, without excitons, local fields, phonons or spin–orbit coupling", "program": "dft", "known_error": "In our tests on 54 crystals with direct gaps over 1.2 eV, it missed the refractive index measured below the gap by 3% on average, while Abbe numbers were about a quarter too high, and absorption near the edge was often only half the measured."}, "notes": ["If p, d or f levels of Pb and W form a band edge, spin–orbit coupling mixes them, which can brighten a weak or forbidden transition, though not one that parity forbids.", "The onsets share the error of HSE06's gap. In our tests on 25 oxides of early transition metals to which it gave 2 to 4 eV, HSE06 missed the measured gap, mostly an edge of absorption, by 0.4 eV on average, and was usually too wide.", "The remaining notes are on the crystal's structure and ground state.", "The gap in r²SCAN is typically 20 to 30% too narrow, by our tests.", "With spin–orbit coupling a gap in r²SCAN is usually too narrow, so it needn't be nearer the real one than the gap without."], "caution": "Some of these results are doubtful; see the notes after them.", "structure": {"cell": {"a": 7.476, "c": 18.558}, "sites": [["Pb", "3a", 0, 0, 0], ["Pb", "9b", 0.1662, 0.8338, 0.8345], ["Sn", "9b", 0.1675, 0.8325, 0.3298], ["W", "3a", 0, 0, 0.4944], ["O", "3a", 0, 0, 0.1289], ["O", "9b", 0.1217, 0.8783, 0.4382], ["O", "9b", 0.1348, 0.8652, 0.6915], ["O", "9b", 0.2017, 0.7983, 0.9686], ["O", "9b", 0.2092, 0.7908, 0.2202]], "relaxed_in": "r²SCAN", "starting_structure": "a guess, made by putting other elements into another crystal's structure, and relaxing or resizing it with learned potentials"}, "values": {"refractive_index_at_long_wavelengths": 2.32, "electronic_permittivity": 5.37, "refractive_index_at_589_nm": 2.44, "refractive_index_at_589_nm_by_polarisation": {"across c": 2.47, "along c": 2.38}, "birefringence_at_long_wavelengths": 0.059, "birefringence_at_589_nm": 0.083, "abbe_number": null, "onset_of_direct_absorption_at_1_per_μm_eV": 3.05, "onset_above_band_gap_eV": 0.75, "onset_of_direct_absorption_at_10_per_μm_eV": 3.61, "direct_absorption_at_589_nm_per_μm": 0, "efficiency_of_an_ideal_solar_cell_0.5_μm_thick_by_direct_absorption_percent": 3.0}, "ground_state": {"method": "r²SCAN", "program": "dft", "energy_above_hull_meV_per_atom": 0, "magnetic_order": "none"}, "notes_on_the_results": {"notes": ["Every transition is moved up by 0.69 eV, which makes the least direct gap 2.96 eV, as in HSE06. The band gap in HSE06 is 2.30 eV, and without phonons nothing is absorbed between the two.", "The transition across r²SCAN's least direct gap, at Γ, is weak: its Kane energy 2|p|²/m is 0.64 eV, as a mean over polarisations (0.96 across c and 0.00 along c). That is summed over the 3 transitions within about 0.03 eV of the lowest. The first transition at that point whose mean Kane energy is 1 eV or more lies 0.76 eV higher.", "The polarisations' onsets lie close together: their spread, from where one reaches 1 per μm to where all do, is 0.01 eV.", "Up to 10 eV, the mean ε₂, smoothed by 0.1 eV, has peaks of 5.9 at 4.7 eV and 6.2 at 6.2 eV.", "The mean index rises by 0.1073 from 656 to 486 nm, for an Abbe number of 13.4, which doesn't count, since with phonons the crystal would absorb some of that light across its indirect gap.", "Sunlight (AM1.5G) offers 9.0 mA/cm² above the band gap of 2.30 eV, of which a film 500 nm thick on a mirror, with no reflection at its front, absorbs 1.7 by direct transitions. With only the radiative loss of a perfect absorber with that gap, a film's efficiency would be 3.0%. With so indirect a gap a real film also absorbs with a phonon's help, as silicon does, and could be far more efficient.", "Spin–orbit coupling, which is left out, narrows the least direct gap by 0.13 eV, and may move the onsets by as much."]}, "run_times": {"this_property": ["HSE06 single point with band energies (21 atoms, 3×3×3 k-mesh, bands at 3 k-points): 84 s on 16 vCPUs (Intel Xeon).", "r²SCAN single point with independent-particle optics (21 atoms, 4×4×4 k-mesh, 164 bands, k·p interpolation between the k-points): 90 s on 4 vCPUs (Intel Xeon).", "r²SCAN single point with independent-particle optics (21 atoms, 4×4×4 k-mesh, 1 k-point for the optics, 36 empty bands): 39 s on 4 vCPUs (Intel Xeon).", "Together these used 31 vCPU-minutes."]}}